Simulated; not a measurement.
{"formula": "Ba3MnSn2O9", "space_group": "P-3m1", "property": "relaxed structure and formation energy", "method": {"name": "r²SCAN+U (U = 1.7 eV on Mn)", "program": "dft", "known_error": "On oxides and halides with a U in our tests, it missed measured formation enthalpies by 0.03 eV per atom and volumes by 1% on average. Its competing phases and elements may have used any of our builds. Put on one zero, their energies agreed within 0.13 meV per atom in nine of ten, but about one magnetic run in fifty ended in another state."}, "notes": ["A learned potential took the relaxation's first steps, and DFT finished it. No distortion of lower symmetry was looked for, except any that an order of spins or orbitals brings, so the crystal may be unstable against one.", "The values with spin–orbit coupling rest on a further run, with no atom moved and the spins started along c. All the others leave it out.", "The hull is built from a list of measured and predicted phases of these elements, in the same method. Most of those were relaxed by a learned potential and then loosely by DFT, which in a few left the potential's cell as it was.", "The energies of the metals with a U, and of O₂, F₂ and Cl₂, each have a shift that is fitted to measured formation enthalpies.", "A label such as Ba1 counts that element's sites, in the structure's order.", "The formation energy is relative to bcc Ba, Mn's fitted energy, grey Sn and O₂'s fitted energy.", "Our list of phases has no other structure of this formula, so none was compared.", "Its gap is called direct or indirect in the zone of the magnetic cell, which is twice as large as the crystal's primitive cell and folds its bands.", "In our tests on oxides, the gap in r²SCAN with a U missed measured ones by 0.5 eV on average, and was about as often too wide as too narrow.", "r²SCAN+U can choose the wrong magnetic order, or give one to a crystal that really has none."], "values": {"formation_energy_eV_per_atom": -2.498, "energy_above_hull_meV_per_atom": 49, "band_gap_eV": 1.13, "gap_is_direct": false, "least_direct_gap_eV": 1.42, "density_g_per_cm3": 7.04, "volume_Å3_per_atom": 13.34, "magnetic_order": "antiferromagnetic", "kind_of_order_is_decided_in_this_method": true, "net_moment_μB_per_formula_unit": 0.0, "formation_energy_with_spin_orbit_eV_per_atom": -2.495, "band_gap_with_spin_orbit_eV": 1.13, "dimensions_of_bonding": 3, "is_polar": false, "nearest_neighbours_Å": {"Mn–O": 1.95, "Sn–O": 2.05, "Ba–O": 2.84}, "neighbours": {"Ba1": "12 O at 2.87 Å [BaO₁₂ cuboctahedron]", "Ba2": "12 O (3 at 2.84, 6 at 2.87 and 3 at 2.89 Å) [BaO₁₂ cuboctahedron]", "Mn": "6 O at 1.95 Å [MnO₆ octahedron]", "Sn": "6 O (3 at 2.05 and 3 at 2.08 Å) [SnO₆ octahedron]", "O1": "2 Sn at 2.05 Å (180° apart) and 4 Ba (2 at 2.87 and 2 at 2.89 Å)", "O2": "1 Mn at 1.95 Å, 1 Sn at 2.08 Å (Mn–O–Sn 179°) and 4 Ba (1 at 2.84 and 3 at 2.87 Å)"}, "shortest_distances_of_other_pairs_Å": {"Ba–Sn": 3.44, "Ba–Mn": 3.5}, "lowest_mixture_of_other_formulas": [{"formula": "BaSnO3", "space_group": "Pm-3m", "share_of_atoms": 0.667, "formation_energy_eV_per_atom": -2.552, "structure_is_from": "the Materials Project"}, {"formula": "BaMnO3", "space_group": "P6_3mc", "share_of_atoms": 0.333, "formation_energy_eV_per_atom": -2.539, "structure_is_from": "the Materials Project"}], "energy_above_that_mixture_meV_per_atom": 49}, "structure": {"cell": {"a": 5.736, "c": 7.024}, "sites": [["Ba", "1a", 0, 0, 0], ["Ba", "2d", "1/3", "2/3", 0.337], ["Mn", "1b", 0, 0, 0.5], ["Sn", "2d", "1/3", "2/3", 0.8272], ["O", "3e", 0.5, 0, 0], ["O", "6i", 0.1606, 0.8394, 0.6597]], "relaxed_in": "r²SCAN+U (U = 1.7 eV on Mn)", "before_relaxation": {"source": "a calculated one from the Alexandria database", "space_group": "P-3m1", "cell": {"a": 5.826, "c": 7.127}, "sites": [["Ba", "1a", 0, 0, 0], ["Ba", "2d", "1/3", "2/3", 0.337], ["Mn", "1b", 0, 0, 0.5], ["Sn", "2d", "1/3", "2/3", 0.8276], ["O", "3e", 0.5, 0, 0], ["O", "6i", 0.1612, 0.8388, 0.6608]]}}, "notes_on_the_results": {"notes": ["Through its 12 O, Ba1 shares faces with 6 Ba, 2 Mn and 6 Sn, and corners with 12 Ba. Through its 12 O, Ba2 shares faces with 6 Ba, 3 Mn and 5 Sn, and corners with 12 Ba. Through its 6 O, Mn shares faces with 8 Ba, and corners with 6 Sn. Through its 6 O, Sn shares faces with 8 Ba, and corners with 3 Mn and 3 Sn (Sn–O–Sn 180°).", "Occupations of the d shells' natural orbitals, out of 1 for each spin, with U = 1.7 eV on Mn: Mn, majority 0.99 × 3, 0.49, 0.48 and minority 0.29 × 2, 0.14 × 3."]}, "run_times": {"relaxation_and_ground_state": ["The learned potential PET-OMat, first guess at the structure, which DFT may not use (15 atoms): 8 s on 4 vCPUs (Intel Xeon).", "r²SCAN+U single point, 4 runs: from 7 s (15 atoms, 4×4×4 k-mesh, light settings) to 16 s (30 atoms, 32 k-points, spin-polarised, light settings) on 4 vCPUs (AMD EPYC), summing to 48 s.", "r²SCAN+U single point, 5 runs (spin-polarised): from 13 s (30 atoms, 32 k-points, light settings) to 30 s (30 atoms, 144 k-points) on 16 vCPUs (AMD EPYC), summing to 88 s.", "r²SCAN+U relaxation (15 atoms, 100 k-points, spin-polarised, 6 steps): 15 s on 16 vCPUs (AMD EPYC).", "r²SCAN+U single point with band energies, 5 runs (30 atoms, spin-polarised): from 11 s (18 k-points, bands at 14 k-points) to 48 s (144 k-points, bands at 72 k-points) on 16 vCPUs (AMD EPYC), summing to 2.6 min.", "r²SCAN+U+SOC single point with band energies (30 atoms, 18 k-points, bands at 14 k-points): 3.1 min on 16 vCPUs (AMD EPYC).", "Together these used 2.0 vCPU-hours."]}}